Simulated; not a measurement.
{"fragment": "Al(CH3CH(CH2)CH3)(acac)", "formula": "AlC9H16O2", "abbreviations": {"CH3CH(CH2)CH3": "isobutyl, C4H9", "acac": "acetylacetonate, C5H7O2"}, "face": "Al₃Sc(111)", "about": "Part of a network of reactions for the thermal atomic layer deposition of Al3Sc on itself. The slab was cut from the crystal at rev-vdW-DF2's lattice (a = 4.094 Å), and is 7.3 Å thick, with its lowest 50% of atoms held and Al and Sc outermost. In rev-vdW-DF2 it had the lowest surface energy of 9 endings of 5 low-index faces that aren't polar, each in its smallest cell, at chemical potentials midway between those of the film's equilibria with its two neighbouring solids. In rev-vdW-DF2's tests of this slab with Cl, CO and an adatom, a finer k-mesh than the energies' moved an energy of adsorption by up to 0.03 eV (2.3%), a wider cell (where the site was the same) by 0.04 eV (2.8%), and more held layers by 0.11 eV (7.6%), where the percentages are of those energies' mean size.", "method": "Plane-wave PAW DFT. rev-vdW-DF2 made the structures and vibrations, from starts that learned potentials proposed, and r²SCAN+rVV10, optB88-vdW and RPBE are single points on those structures. optB88-vdW is close kin to rev-vdW-DF2, so their agreement shows little, and RPBE has no dispersion, so it binds large fragments too weakly. A star marks what is adsorbed. Each fragment is alone in its cell on a clean face, where a film that grows is crowded and rough. Energies are electronic, with no zero-point energy unless they say so. The slab is Al84Sc28, with its lowest 56 atoms held, in a cell of 2.03 nm² by 25 Å, with a dipole correction. Its k-mesh is 2×2 shifted for structures and 2×2 shifted for energies, which are extrapolated from a Gaussian smearing of 0.2 eV. Each energy had a search for lower electronic states. rev-vdW-DF2's also tested for a magnet, and the other methods have spin only where it found one. Free molecules and solids were relaxed in rev-vdW-DF2 too, in cells and meshes of their own, and each method has one cutoff for them and the slab. Atoms count as bonded within 1.22 times the sum of their covalent radii plus 0.1 Å, and hollows of different stacking aren't told apart. Wavenumbers are with the slab held still, so by the reduced mass the stretch of a bond to one of its atoms is too low, by up to about half where that atom is much the lighter.", "search": "The learned potential PET-MAD relaxed 112 starts, which were made by docking it at random sites. It then tried 96 changes to the lowest. Another learned potential relaxed 144 more starts. DFT relaxed 4 of the proposed structures.", "known_errors": ["Against 9 binding energies of H, O and small molecules on Ru, Rh and Ir, derived from measurements, the mean absolute error was 0.33 eV (29% of the mean size) in rev-vdW-DF2, 0.49 (43%) in r²SCAN+rVV10, 0.33 (29%) in optB88-vdW and 0.29 (25%) in RPBE. In rev-vdW-DF2, all of them were too strong. RPBE's error is mostly that of NH₃ and two alkanes, which it binds too weakly or not at all. In rev-vdW-DF2, 7 differences between them of over 0.2 eV (0.61 on average) were 25% off, and 100% had the right sign. So rev-vdW-DF2 missed our pass mark (0.2 eV and 25%, with differences under 50% off and 85% right in sign). Trends between faces are barely tested. No measured case had a halogen, a precursor or a large ligand, or was on Mo or a compound.", "In all 26 whole reactions that were checked against tabulated enthalpies (of metal halides, carbonyls and RuO₄), all four methods put the way from the gaseous precursor to the film too far uphill, by a mean 1.6 to 1.9 eV a molecule (47% to 57% of the mean size). Their spread doesn't show this error, and how it's shared among the steps is unknown.", "A random 75 early fragments were searched again, about three times as hard and from another seed. In rev-vdW-DF2 that found a state over 0.1 eV lower (3% of a mean formation energy) in 6 of them, by at most 0.8 eV. The larger ones among them had had about 50 to 65 starts on PET-MAD, where later ones have 112."], "first_starts_that_became_something_else_on_PET-MAD": {"Al(cyclo[C(CH3)(O)C(CH3)(O)CH])(CH3CH(CH2)CH3)*": 1}, "formation_energy_eV": {"reaction": "Al(solid) + 9 CH4(g) + 2 H2O(g) → Al(CH3CH(CH2)CH3)(acac)* + 12 H2(g)", "rev-vdW-DF2": 4.58, "r²SCAN+rVV10": 5.46, "optB88-vdW": 4.13, "RPBE": 8.2, "range": "4.07 eV, 73% of their mean size (1.33 eV without RPBE)", "signs": "agree"}, "in_rev-vdW-DF2": {"bonded": "Al to 2 Al and 1 Sc; C to 1 Sc (×2); O to 1 Sc; C to 1 Al and 1 Sc; O to 1 Al and 1 Sc", "bonds_to_the_slab_Å": {"Al1–Al(s)": [2.59, 3.15], "Al1–Sc(s)": [2.94], "C19–Sc(s)": [2.63], "O20–Sc(s)": [2.36], "C21–Sc(s)": [2.67], "C23–Al(s)": [2.17], "C23–Sc(s)": [2.71], "O28–Al(s)": [1.92], "O28–Sc(s)": [2.36]}, "own_bonds_Å": {"Al1–C2": 1.97, "C2–C5": 1.54, "C5–C7": 1.53, "C5–C11": 1.53, "C15–C19": 1.5, "Al1–O20": 1.83, "C19–O20": 1.36, "C19–C21": 1.37, "C21–C23": 1.49, "C23–C24": 1.52, "Al1–O28": 1.9, "C23–O28": 1.49}, "bader_charge_e": "not given, as its basins were doubtful", "work_function_eV": {"clean": 4.43, "with_it": 3.9}, "d_band_centre_of_the_bonded_atoms_when_clean_eV": 1.96, "largest_move_of_a_slab_atom_Å": 0.33, "wavenumbers_cm-1": "37 50 59 72 83 93 115 127 138 157 182 190 214 222 233 242 250 268 312 327 346 362 369 403 469 486 505 545 573 619 655 712 730 787 823 888 905 929 935 943 979 994 1004 1004 1009 1043 1143 1157 1161 1177 1182 1288 1298 1311 1330 1342 1358 1360 1385 1402 1409 1412 1419 1423 1426 1438 1449 1555 2824 2876 2894 2896 2903 2927 2942 2962 2967 2973 2977 2999 3001 3011 3031 3065", "poses_and_their_eV_above_it_on_the_structures_mesh": [["Al to 2 Al and 1 Sc; C to 1 Sc (×2); O to 1 Sc; C to 1 Al and 1 Sc; O to 1 Al and 1 Sc", 0.0], ["Al to 1 Al and 1 Sc; C to 1 Al and 1 Sc; O to 1 Al and 1 Sc; C to 1 Sc", 0.0], ["Al to 1 Al and 1 Sc; C to 1 Sc; C to 1 Al and 1 Sc; O to 1 Al and 1 Sc", 0.04], ["Al to 2 Al and 1 Sc; C to 1 Al; C to 1 Al and 1 Sc; C to 1 Sc; H to 1 Sc; O to 1 Al", 0.23]], "structure_Å": "Al1 0.00 0.00 2.17; C2 1.00 -0.11 3.87; H3 0.24 -0.32 4.65; H4 1.66 -1.00 3.82; C5 1.81 1.14 4.26; H6 2.21 0.98 5.29; C7 3.02 1.35 3.35; H8 3.65 0.45 3.28; H9 2.66 1.59 2.32; H10 3.65 2.19 3.68; C11 0.94 2.39 4.29; H12 0.56 2.63 3.28; H13 1.50 3.27 4.64; H14 0.06 2.26 4.95; C15 -3.84 0.85 3.35; H16 -3.48 1.11 4.36; H17 -4.00 1.79 2.81; H18 -4.80 0.33 3.45; C19 -2.82 0.01 2.67; O20 -1.70 0.68 2.28; C21 -2.97 -1.33 2.41; H22 -3.93 -1.77 2.71; C23 -2.00 -2.31 1.87; C24 -1.66 -3.38 2.90; H25 -1.22 -2.93 3.81; H26 -2.58 -3.92 3.20; H27 -0.96 -4.12 2.50; O28 -0.74 -1.61 1.48; Sc(s) -2.11 -0.24 0.14; Al(s) 0.22 -2.21 -0.07; Al(s) 0.70 0.80 -0.19; Al(s) -2.74 -3.18 0.04"}, "run_times": ["a search for a fragment's poses with the learned potential PET-MAD (140 atoms): 1,977 s on 16 vCPUs (Intel Xeon).", "relaxations with a learned potential, and not DFT (140 atoms): 14 s on one shared H100.", "rev-vdW-DF2 relaxation of a slab, 5 runs (112 to 140 atoms): 53 to 834 s each on 16 vCPUs (AMD EPYC, Intel Xeon).", "rev-vdW-DF2 single point on a slab, with a search for lower electronic states, 4 runs (112 to 140 atoms): 30 to 462 s each on 16 vCPUs (AMD EPYC, Intel Xeon).", "r²SCAN+rVV10 single point on a slab, with a search for lower electronic states, 2 runs (112 to 140 atoms): 119 to 126 s each on 16 vCPUs (AMD EPYC).", "optB88-vdW single point on a slab, with a search for lower electronic states, 2 runs (112 to 140 atoms): 43 to 139 s each on 16 vCPUs (AMD EPYC, Intel Xeon).", "RPBE single point on a slab, with a search for lower electronic states, 2 runs (112 to 140 atoms): 31 to 128 s each on 16 vCPUs (AMD EPYC, Intel Xeon).", "rev-vdW-DF2 force constants of an adsorbate by finite differences in the DFT code, 5 runs (140 atoms): 782 to 1,877 s each on 16 vCPUs (AMD EPYC, Intel Xeon)."]}